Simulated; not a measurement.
{"formula": "CsNiGaF6", "space_group": "Imma", "property": "band gap", "method": {"name": "HSE06, without phonons or spin–orbit coupling", "program": "dft", "known_error": "In our tests on 44 magnetic insulators of 3d metals, HSE06 missed the measured gap, mostly an edge of absorption, by 0.7 eV on average, and was usually too wide."}, "notes": ["Excitations within a partly filled d shell can absorb light far below this gap.", "The remaining notes are on the crystal's structure and ground state.", "r²SCAN+U can choose the wrong magnetic order, or give one to a crystal that really has none."], "structure": {"cell": {"a": 7.243, "b": 7.285, "c": 10.254}, "sites": [["Cs", "4e", 0, 0.25, 0.6211], ["Ni", "4c", 0.25, 0.25, 0.25], ["Ga", "4a", 0, 0, 0], ["F", "4e", 0, 0.25, 0.3261], ["F", "4e", 0, 0.25, 0.9396], ["F", "16j", 0.1854, 0.0485, 0.1225]], "relaxed_in": "r²SCAN+U (U = 2.4 eV on Ni)", "starting_structure": "a calculated one from the Materials Project"}, "values": {"band_gap_eV": 5.94, "gap_type": "direct", "valence_top_at": "Γ", "conduction_bottom_at": "Γ", "least_direct_gap_eV": 5.94, "sizes_of_the_largest_moments_within_atomic_spheres_μB": {"Ni": 1.76}}, "ground_state": {"method": "r²SCAN+U", "program": "dft", "energy_above_hull_meV_per_atom": 0, "band_gap_eV": 4.94, "magnetic_order": "antiferromagnetic"}, "run_times": {"this_property": ["HSE06 single point with band energies (18 atoms, 3×3×3 k-mesh, bands at 5 k-points, spin-polarised): 73 s on 16 vCPUs (Intel Xeon)."]}}